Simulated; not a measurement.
{"material": "amorphous Ta₀.₉Ga₀.₁O₂.₄ on GaN", "family": "amorphous insulators on GaN and silicon carbide", "design": {"channel": "GaN", "host": "Ta", "guest": "Ga", "share": 0.1, "nitrogen": 0}, "what": "one periodic stack of amorphous Ta₀.₉Ga₀.₁O₂.₄ and GaN(0001), with two interfaces", "formula": "Ga123Ta27H18N120O81", "method": "Quenched from the melt with the learned potential PET-MAD, and partly relaxed in r²SCAN with the channel's inner planes held. The barriers use this stack's line-up, HSE06 edges for the channel, and dielectric-dependent PBE0 edges for the vibrating glass. The channel is two mirrored halves, whose backs are capped with hydrogen and face each other across a gap.", "check_against_measurements": {"summary": "Barriers for holes were compared with 18 photoemission values from three groups, mostly of simple oxides on GaN. A change of insulator within one group's values was 0.63 eV off, against 1.03 eV for predicting no change, but among the metal oxides alone it was hardly better than predicting no change. Barriers for electrons failed the same check (1.6 eV off, no better than no change), and oxynitrides, the interface's own dipole and the other properties are unchecked.", "properties": {"barrier for holes": {"bar": "missed, with an error in a change of 0.63 eV, where 0.5 was allowed and predicting no change gives 1.03", "least_change_taken_as_resolved": "0.65 eV"}}, "failed": {"barrier for electrons": "an error in a change of 1.63 eV, against a bar of 0.50 and 1.60 for predicting no change"}}, "known_limit": "Against 12 measured cases on GaN and SiC, ten of this method's conduction edges were within about 0.8 eV, as often high as low. MgO's was about 3 eV too low, and that of an oxide of Al and Ti 1.5 eV too high. So a change in the barrier for electrons between insulators was no better than predicting none.", "caveats": ["By our own rule, a cell is partly crystallised if its cations' strongest Bragg peak is over half a perfect crystal's. Glassy ones have 0.15 to 0.4 of it, and some lie between.", "The hybrid's gaps of these glasses can miss those of real films by about 2 eV either way. Silica's is 9.9 eV against a measured 8.9 (Afanas'ev and Stesmans, 2000), and MgO's barriers on GaN are 2.3 eV for holes and 0.1 for electrons, against a measured 1.2 and 2.8 (Supardan and colleagues, 2019)."], "against_photoemission": "This very pair wasn't compared. In the check's Ta₂O₅ on GaN, the insulator's conduction edge over the channel's valence edge is 0.78 eV above one group's measured value, and the barrier for holes is 0.44 eV above one group's measured value. This design may miss by another amount.", "quench_ps": 14.1, "partly_crystallised": false, "strongest_bragg_peak_of_the_cations": 0.352, "barriers_ev": {"electrons": 1.604, "holes": 0.898}, "r2scan_gap_at_one_k_point_ev": 2.296, "largest_force_left_ev_angstrom": 0.061, "structure_from_learned_potential": {"lattice_angstrom": [[9.567, 5.524, 0.0], [-9.567, 5.524, 0.0], [0.0, 0.0, 46.747]], "sites_fractional": [["Ga", 0.9918, 0.499, 0.6012], ["Ga", 0.1658, 0.8325, 0.6022], ["Ga", 0.9975, 0.9999, 0.5933], ["Ga", 0.1627, 0.3362, 0.5999], ["Ga", 0.3276, 0.6663, 0.5979], ["Ga", 0.3317, 0.1676, 0.601], ["Ga", 0.4942, 0.4984, 0.6002], ["Ga", 0.6576, 0.8264, 0.6011], ["Ga", 0.4968, 0.004, 0.5998], ["Ga", 0.6657, 0.3351, 0.5988], ["Ga", 0.8286, 0.6639, 0.6004], ["Ga", 0.8311, 0.1695, 0.599], ["N", 0.1603, 0.6646, 0.5863], ["N", 0.3284, 0.0009, 0.587], ["N", 0.1639, 0.1678, 0.5861], ["N", 0.3293, 0.5003, 0.5854], ["N", 0.4966, 0.8358, 0.5867], ["N", 0.4973, 0.3334, 0.5866], ["N", 0.6627, 0.6646, 0.5866], ["N", 0.8269, 0.9965, 0.5877], ["N", 0.6646, 0.1676, 0.5852], ["N", 0.8305, 0.5011, 0.5854], ["N", 0.9975, 0.8324, 0.5872], ["N", 0.9971, 0.3353, 0.5864], ["Ga", 0.1653, 0.6661, 0.5448], ["Ga", 0.3325, 0.0, 0.5451], ["Ga", 0.1684, 0.1685, 0.544], ["Ga", 0.3332, 0.5002, 0.5442], ["Ga", 0.4996, 0.834, 0.5447], ["Ga", 0.5, 0.3336, 0.5448], ["Ga", 0.6661, 0.6659, 0.5449], ["Ga", 0.8307, 0.9993, 0.5442], ["Ga", 0.666, 0.167, 0.5442], ["Ga", 0.8334, 0.4999, 0.5444], ["Ga", 0.0001, 0.8311, 0.5444], ["Ga", 0.0001, 0.3346, 0.5448], ["N", 0.0, 0.5, 0.531], ["N", 0.1667, 0.8333, 0.531], ["N", 0.0, 0.0, 0.531], ["N", 0.1667, 0.3333, 0.531], ["N", 0.3333, 0.6667, 0.531], ["N", 0.3333, 0.1667, 0.531], ["N", 0.5, 0.5, 0.531], ["N", 0.6667, 0.8333, 0.531], ["N", 0.5, 0.0, 0.531], ["N", 0.6667, 0.3333, 0.531], ["N", 0.8333, 0.6667, 0.531], ["N", 0.8333, 0.1667, 0.531], ["Ga", 0.0, 0.5, 0.4891], ["Ga", 0.1667, 0.8333, 0.4891], ["Ga", 0.0, 0.0, 0.4891], ["Ga", 0.1667, 0.3333, 0.4891], ["Ga", 0.3333, 0.6667, 0.4891], ["Ga", 0.3333, 0.1667, 0.4891], ["Ga", 0.5, 0.5, 0.4891], ["Ga", 0.6667, 0.8333, 0.4891], ["Ga", 0.5, 0.0, 0.4891], ["Ga", 0.6667, 0.3333, 0.4891], ["Ga", 0.8333, 0.6667, 0.4891], ["Ga", 0.8333, 0.1667, 0.4891], ["N", 0.1667, 0.6667, 0.4754], ["N", 0.3333, 1.0, 0.4754], ["N", 0.1667, 0.1667, 0.4754], ["N", 0.3333, 0.5, 0.4754], ["N", 0.5, 0.8333, 0.4754], ["N", 0.5, 0.3333, 0.4754], ["N", 0.6667, 0.6667, 0.4754], ["N", 0.8333, 1.0, 0.4754], ["N", 0.6667, 0.1667, 0.4754], ["N", 0.8333, 0.5, 0.4754], ["N", 0.0, 0.8333, 0.4754], ["N", 1.0, 0.3333, 0.4754], ["Ga", 0.1667, 0.6667, 0.4335], ["Ga", 0.3333, 1.0, 0.4335], ["Ga", 0.1667, 0.1667, 0.4335], ["Ga", 0.3333, 0.5, 0.4335], ["Ga", 0.5, 0.8333, 0.4335], ["Ga", 0.5, 0.3333, 0.4335], ["Ga", 0.6667, 0.6667, 0.4335], ["Ga", 0.8333, 1.0, 0.4335], ["Ga", 0.6667, 0.1667, 0.4335], ["Ga", 0.8333, 0.5, 0.4335], ["Ga", 0.0, 0.8333, 0.4335], ["Ga", 1.0, 0.3333, 0.4335], ["N", 0.0, 0.5, 0.4198], ["N", 0.1667, 0.8333, 0.4198], ["N", 0.0, 0.0, 0.4198], ["N", 0.1667, 0.3333, 0.4198], ["N", 0.3333, 0.6667, 0.4198], ["N", 0.3333, 0.1667, 0.4198], ["N", 0.5, 0.5, 0.4198], ["N", 0.6667, 0.8333, 0.4198], ["N", 0.5, 0.0, 0.4198], ["N", 0.6667, 0.3333, 0.4198], ["N", 0.8333, 0.6667, 0.4198], ["N", 0.8333, 0.1667, 0.4198], ["Ga", 0.0, 0.5, 0.378], ["Ga", 0.1667, 0.8333, 0.378], ["Ga", 0.0, 0.0, 0.378], ["Ga", 0.1667, 0.3333, 0.378], ["Ga", 0.3333, 0.6667, 0.378], ["Ga", 0.3333, 0.1667, 0.378], ["Ga", 0.5, 0.5, 0.378], ["Ga", 0.6667, 0.8333, 0.378], ["Ga", 0.5, 0.0, 0.378], ["Ga", 0.6667, 0.3333, 0.378], ["Ga", 0.8333, 0.6667, 0.378], ["Ga", 0.8333, 0.1667, 0.378], ["N", 0.1667, 0.6667, 0.3643], ["N", 0.3333, 1.0, 0.3643], ["N", 0.1667, 0.1667, 0.3643], ["N", 0.3333, 0.5, 0.3643], ["N", 0.5, 0.8333, 0.3643], ["N", 0.5, 0.3333, 0.3643], ["N", 0.6667, 0.6667, 0.3643], ["N", 0.8333, 1.0, 0.3643], ["N", 0.6667, 0.1667, 0.3643], ["N", 0.8333, 0.5, 0.3643], ["N", 0.0, 0.8333, 0.3643], ["N", 1.0, 0.3333, 0.3643], ["H", 0.3333, 1.0, 0.3425], ["H", 0.1667, 0.1667, 0.3425], ["H", 0.3333, 0.5, 0.3425], ["H", 0.5, 0.8333, 0.3425], ["H", 0.6667, 0.6667, 0.3425], ["H", 0.6667, 0.1667, 0.3425], ["H", 0.8333, 0.5, 0.3425], ["H", 0.0, 0.8333, 0.3425], ["H", 1.0, 0.3333, 0.3425], ["Ga", 0.0003, 0.5024, 0.0039], ["Ga", 0.164, 0.8338, 0.9979], ["Ga", 0.9955, 0.0029, 0.9985], ["Ga", 0.1654, 0.3387, 0.9998], ["Ga", 0.3358, 0.6715, 0.0004], ["Ga", 0.3299, 0.1692, 0.0008], ["Ga", 0.4956, 0.5022, 0.0007], ["Ga", 0.6673, 0.841, 0.9983], ["Ga", 0.4968, 0.0006, 0.0006], ["Ga", 0.6625, 0.3354, 0.0002], ["Ga", 0.831, 0.6674, 0.0011], ["Ga", 0.8345, 0.1721, 0.0], ["N", 0.1693, 0.6722, 0.0139], ["N", 0.3281, 0.0002, 0.013], ["N", 0.162, 0.1692, 0.0129], ["N", 0.3313, 0.5029, 0.0143], ["N", 0.5016, 0.8365, 0.0144], ["N", 0.4972, 0.3365, 0.0147], ["N", 0.6646, 0.6711, 0.0122], ["N", 0.8312, 0.0037, 0.0138], ["N", 0.6651, 0.1692, 0.0129], ["N", 0.8298, 0.5002, 0.0147], ["N", 0.9991, 0.837, 0.0127], ["N", 0.9994, 0.3351, 0.0151], ["Ga", 0.1682, 0.6685, 0.0556], ["Ga", 0.3322, 0.9996, 0.0551], ["Ga", 0.1655, 0.1669, 0.055], ["Ga", 0.3329, 0.5002, 0.0557], ["Ga", 0.5009, 0.8336, 0.0555], ["Ga", 0.4998, 0.3338, 0.0558], ["Ga", 0.6662, 0.6677, 0.055], ["Ga", 0.8329, 0.0002, 0.0552], ["Ga", 0.6668, 0.167, 0.0551], ["Ga", 0.8321, 0.4996, 0.0561], ["Ga", 0.0007, 0.8346, 0.0549], ["Ga", 0.0001, 0.3327, 0.0561], ["N", 0.0, 0.5, 0.0692], ["N", 0.1667, 0.8333, 0.0692], ["N", 0.0, 0.0, 0.0692], ["N", 0.1667, 0.3333, 0.0692], ["N", 0.3333, 0.6667, 0.0692], ["N", 0.3333, 0.1667, 0.0692], ["N", 0.5, 0.5, 0.0692], ["N", 0.6667, 0.8333, 0.0692], ["N", 0.5, 0.0, 0.0692], ["N", 0.6667, 0.3333, 0.0692], ["N", 0.8333, 0.6667, 0.0692], ["N", 0.8333, 0.1667, 0.0692], ["Ga", 0.0, 0.5, 0.1111], ["Ga", 0.1667, 0.8333, 0.1111], ["Ga", 0.0, 0.0, 0.1111], ["Ga", 0.1667, 0.3333, 0.1111], ["Ga", 0.3333, 0.6667, 0.1111], ["Ga", 0.3333, 0.1667, 0.1111], ["Ga", 0.5, 0.5, 0.1111], ["Ga", 0.6667, 0.8333, 0.1111], ["Ga", 0.5, 0.0, 0.1111], ["Ga", 0.6667, 0.3333, 0.1111], ["Ga", 0.8333, 0.6667, 0.1111], ["Ga", 0.8333, 0.1667, 0.1111], ["N", 0.1667, 0.6667, 0.1248], ["N", 0.3333, 1.0, 0.1248], ["N", 0.1667, 0.1667, 0.1248], ["N", 0.3333, 0.5, 0.1248], ["N", 0.5, 0.8333, 0.1248], ["N", 0.5, 0.3333, 0.1248], ["N", 0.6667, 0.6667, 0.1248], ["N", 0.8333, 1.0, 0.1248], ["N", 0.6667, 0.1667, 0.1248], ["N", 0.8333, 0.5, 0.1248], ["N", 0.0, 0.8333, 0.1248], ["N", 1.0, 0.3333, 0.1248], ["Ga", 0.1667, 0.6667, 0.1667], ["Ga", 0.3333, 1.0, 0.1667], ["Ga", 0.1667, 0.1667, 0.1667], ["Ga", 0.3333, 0.5, 0.1667], ["Ga", 0.5, 0.8333, 0.1667], ["Ga", 0.5, 0.3333, 0.1667], ["Ga", 0.6667, 0.6667, 0.1667], ["Ga", 0.8333, 1.0, 0.1667], ["Ga", 0.6667, 0.1667, 0.1667], ["Ga", 0.8333, 0.5, 0.1667], ["Ga", 0.0, 0.8333, 0.1667], ["Ga", 1.0, 0.3333, 0.1667], ["N", 0.0, 0.5, 0.1804], ["N", 0.1667, 0.8333, 0.1804], ["N", 0.0, 0.0, 0.1804], ["N", 0.1667, 0.3333, 0.1804], ["N", 0.3333, 0.6667, 0.1804], ["N", 0.3333, 0.1667, 0.1804], ["N", 0.5, 0.5, 0.1804], ["N", 0.6667, 0.8333, 0.1804], ["N", 0.5, 0.0, 0.1804], ["N", 0.6667, 0.3333, 0.1804], ["N", 0.8333, 0.6667, 0.1804], ["N", 0.8333, 0.1667, 0.1804], ["Ga", 0.0, 0.5, 0.2222], ["Ga", 0.1667, 0.8333, 0.2222], ["Ga", 0.0, 0.0, 0.2222], ["Ga", 0.1667, 0.3333, 0.2222], ["Ga", 0.3333, 0.6667, 0.2222], ["Ga", 0.3333, 0.1667, 0.2222], ["Ga", 0.5, 0.5, 0.2222], ["Ga", 0.6667, 0.8333, 0.2222], ["Ga", 0.5, 0.0, 0.2222], ["Ga", 0.6667, 0.3333, 0.2222], ["Ga", 0.8333, 0.6667, 0.2222], ["Ga", 0.8333, 0.1667, 0.2222], ["N", 0.1667, 0.6667, 0.2359], ["N", 0.3333, 1.0, 0.2359], ["N", 0.1667, 0.1667, 0.2359], ["N", 0.3333, 0.5, 0.2359], ["N", 0.5, 0.8333, 0.2359], ["N", 0.5, 0.3333, 0.2359], ["N", 0.6667, 0.6667, 0.2359], ["N", 0.8333, 1.0, 0.2359], ["N", 0.6667, 0.1667, 0.2359], ["N", 0.8333, 0.5, 0.2359], ["N", 0.0, 0.8333, 0.2359], ["N", 1.0, 0.3333, 0.2359], ["H", 0.3333, 1.0, 0.2577], ["H", 0.1667, 0.1667, 0.2577], ["H", 0.3333, 0.5, 0.2577], ["H", 0.5, 0.8333, 0.2577], ["H", 0.6667, 0.6667, 0.2577], ["H", 0.6667, 0.1667, 0.2577], ["H", 0.8333, 0.5, 0.2577], ["H", 0.0, 0.8333, 0.2577], ["H", 1.0, 0.3333, 0.2577], ["O", 0.6644, 0.0356, 0.6858], ["O", 0.1629, 0.061, 0.7956], ["O", 0.6138, 0.7787, 0.6392], ["Ta", 0.7959, 0.5061, 0.6655], ["O", 0.7114, 0.2855, 0.7775], ["Ta", 0.2936, 0.3147, 0.6625], ["O", 0.5932, 0.0844, 0.8513], ["O", 0.8064, 0.3352, 0.8252], ["O", 0.6772, 0.8786, 0.9586], ["O", 0.1272, 0.0845, 0.8881], ["O", 0.3667, 0.4626, 0.7928], ["O", 0.8242, 0.1776, 0.638], ["Ta", 0.2002, 0.1912, 0.726], ["O", 0.4835, 0.5122, 0.8439], ["O", 0.1725, 0.8219, 0.6404], ["O", 0.9611, 0.0657, 0.8372], ["Ta", 0.2704, 0.019, 0.8232], ["Ta", 0.4592, 0.6589, 0.6612], ["O", 0.8703, 0.9307, 0.9013], ["O", 0.93, 0.5757, 0.6943], ["O", 0.8376, 0.6473, 0.9618], ["O", 0.738, 0.5176, 0.8558], ["O", 0.4283, 0.2072, 0.9069], ["O", 0.0441, 0.6027, 0.8054], ["O", 0.0753, 0.1825, 0.7545], ["O", 0.3582, 0.7048, 0.7799], ["O", 0.7911, 0.7791, 0.8517], ["O", 0.428, 0.9324, 0.9054], ["Ta", 0.9764, 0.6448, 0.9415], ["O", 0.4605, 0.1419, 0.8086], ["O", 0.6893, 0.3425, 0.6384], ["O", 0.3402, 0.3634, 0.7419], ["O", 0.6363, 0.0092, 0.7984], ["O", 0.9237, 0.6689, 0.9041], ["Ta", 0.6649, 0.6205, 0.8305], ["O", 0.6254, 0.3897, 0.7348], ["O", 0.9981, 0.5039, 0.9645], ["O", 0.3725, 0.6834, 0.9614], ["O", 0.6527, 0.5265, 0.6849], ["O", 0.3931, 0.9238, 0.7287], ["Ga", 0.1456, 0.6614, 0.6551], ["O", 0.2218, 0.3603, 0.8695], ["O", 0.1051, 0.3085, 0.8101], ["O", 0.1986, 0.51, 0.7418], ["O", 0.3376, 0.1935, 0.9621], ["O", 0.9312, 0.354, 0.719], ["Ta", 0.8509, 0.025, 0.9325], ["O", 0.5307, 0.6019, 0.738], ["Ta", 0.0048, 0.3606, 0.9359], ["O", 0.1362, 0.2064, 0.6897], ["Ta", 0.5112, 0.1015, 0.8851], ["O", 0.6789, 0.2742, 0.8918], ["O", 0.0934, 0.9142, 0.8448], ["O", 0.8676, 0.9796, 0.7841], ["O", 0.1847, 0.6147, 0.6894], ["O", 0.467, 0.487, 0.9606], ["O", 0.6259, 0.722, 0.8036], ["Ga", 0.2394, 0.8999, 0.7483], ["O", 0.8678, 0.1993, 0.9608], ["O", 0.9801, 0.5141, 0.6405], ["O", 0.2494, 0.889, 0.7878], ["O", 0.3515, 0.3778, 0.9138], ["Ta", 0.7689, 0.4762, 0.8924], ["O", 0.9687, 0.2061, 0.9134], ["O", 0.263, 0.5856, 0.8315], ["O", 0.3612, 0.0932, 0.8626], ["O", 0.4527, 0.49, 0.6387], ["O", 0.1149, 0.7214, 0.7399], ["Ta", 0.6376, 0.161, 0.813], ["O", 0.4911, 0.7731, 0.6928], ["Ta", 0.7545, 0.3146, 0.733], ["O", 0.3864, 0.2689, 0.6979], ["O", 0.619, 0.8607, 0.7474], ["Ta", 0.2768, 0.4195, 0.8317], ["Ta", 0.9586, 0.9443, 0.8636], ["O", 0.4792, 0.9702, 0.9622], ["Ta", 0.2922, 0.2339, 0.8796], ["O", 0.1651, 0.3286, 0.6388], ["Ga", 0.68, 0.882, 0.7839], ["Ta", 0.5186, 0.4486, 0.7152], ["Ta", 0.5582, 0.934, 0.7196], ["Ta", 0.2416, 0.7183, 0.8087], ["O", 0.6664, 0.1237, 0.7355], ["O", 0.6288, 0.3376, 0.9616], ["O", 0.4654, 0.6922, 0.9134], ["Ta", 0.6777, 0.1648, 0.6591], ["O", 0.2889, 0.2298, 0.8373], ["O", 0.5184, 0.0485, 0.6381], ["O", 0.8214, 0.6438, 0.6392], ["O", 0.8981, 0.4923, 0.7555], ["O", 0.325, 0.196, 0.6394], ["O", 0.1729, 0.5016, 0.9161], ["Ta", 0.3393, 0.5303, 0.9331], ["Ta", 0.4819, 0.3327, 0.9407], ["O", 0.965, 0.0053, 0.9599], ["O", 0.7105, 0.3063, 0.6895], ["Ta", 0.3674, 0.5527, 0.7599], ["O", 0.3022, 0.8604, 0.8358], ["O", 0.1668, 0.3843, 0.9611], ["Ta", 0.8525, 0.4711, 0.7953], ["O", 0.1314, 0.7953, 0.9583], ["O", 0.202, 0.0293, 0.7332], ["O", 0.9085, 0.4483, 0.9174], ["O", 0.7449, 0.5544, 0.8006], ["Ta", 0.0373, 0.1247, 0.7946], ["O", 0.6345, 0.48, 0.9135], ["Ta", 0.5136, 0.8699, 0.9346], ["O", 0.3875, 0.4942, 0.6869], ["O", 0.6787, 0.0107, 0.9165], ["O", 0.3153, 0.659, 0.6386], ["Ta", 0.0693, 0.5559, 0.7216]]}, "structure_after_r2scan": {"lattice_angstrom": [[9.567, 5.524, 0.0], [-9.567, 5.524, 0.0], [0.0, 0.0, 46.747]], "sites_fractional": [["Ga", 0.9955, 0.4974, 0.6013], ["Ga", 0.1686, 0.8296, 0.603], ["Ga", 0.9997, 0.998, 0.594], ["Ga", 0.1659, 0.3336, 0.601], ["Ga", 0.3308, 0.6641, 0.5986], ["Ga", 0.3342, 0.1651, 0.6009], ["Ga", 0.4972, 0.4956, 0.6004], ["Ga", 0.6594, 0.8233, 0.6012], ["Ga", 0.4994, 0.0023, 0.6002], ["Ga", 0.6689, 0.3328, 0.5994], ["Ga", 0.8312, 0.6611, 0.6011], ["Ga", 0.8335, 0.1671, 0.599], ["N", 0.1637, 0.6628, 0.5864], ["N", 0.3305, 0.998, 0.5871], ["N", 0.1661, 0.166, 0.5864], ["N", 0.3318, 0.4979, 0.5858], ["N", 0.4988, 0.8338, 0.5869], ["N", 0.5004, 0.331, 0.5867], ["N", 0.6659, 0.6621, 0.5866], ["N", 0.8287, 0.9939, 0.5876], ["N", 0.6672, 0.1659, 0.5853], ["N", 0.8336, 0.4989, 0.5856], ["N", 0.0002, 0.8303, 0.5877], ["N", 0.0007, 0.3332, 0.5868], ["Ga", 0.1658, 0.6659, 0.545], ["Ga", 0.3327, 0.9995, 0.5454], ["Ga", 0.1685, 0.1686, 0.5443], ["Ga", 0.3333, 0.4998, 0.5446], ["Ga", 0.4997, 0.8338, 0.545], ["Ga", 0.5006, 0.3334, 0.545], ["Ga", 0.6666, 0.6656, 0.5451], ["Ga", 0.8309, 0.999, 0.5444], ["Ga", 0.6663, 0.1669, 0.5443], ["Ga", 0.8336, 0.4997, 0.5446], ["Ga", 0.0003, 0.8307, 0.5448], ["Ga", 0.0008, 0.3346, 0.5451], ["N", 0.0, 0.5, 0.531], ["N", 0.1667, 0.8333, 0.531], ["N", 0.0, 0.0, 0.531], ["N", 0.1667, 0.3333, 0.531], ["N", 0.3333, 0.6667, 0.531], ["N", 0.3333, 0.1667, 0.531], ["N", 0.5, 0.5, 0.531], ["N", 0.6667, 0.8333, 0.531], ["N", 0.5, 0.0, 0.531], ["N", 0.6667, 0.3333, 0.531], ["N", 0.8333, 0.6667, 0.531], ["N", 0.8333, 0.1667, 0.531], ["Ga", 0.0, 0.5, 0.4891], ["Ga", 0.1667, 0.8333, 0.4891], ["Ga", 0.0, 0.0, 0.4891], ["Ga", 0.1667, 0.3333, 0.4891], ["Ga", 0.3333, 0.6667, 0.4891], ["Ga", 0.3333, 0.1667, 0.4891], ["Ga", 0.5, 0.5, 0.4891], ["Ga", 0.6667, 0.8333, 0.4891], ["Ga", 0.5, 0.0, 0.4891], ["Ga", 0.6667, 0.3333, 0.4891], ["Ga", 0.8333, 0.6667, 0.4891], ["Ga", 0.8333, 0.1667, 0.4891], ["N", 0.1667, 0.6667, 0.4754], ["N", 0.3333, 1.0, 0.4754], ["N", 0.1667, 0.1667, 0.4754], ["N", 0.3333, 0.5, 0.4754], ["N", 0.5, 0.8333, 0.4754], ["N", 0.5, 0.3333, 0.4754], ["N", 0.6667, 0.6667, 0.4754], ["N", 0.8333, 1.0, 0.4754], ["N", 0.6667, 0.1667, 0.4754], ["N", 0.8333, 0.5, 0.4754], ["N", 0.0, 0.8333, 0.4754], ["N", 1.0, 0.3333, 0.4754], ["Ga", 0.1667, 0.6667, 0.4335], ["Ga", 0.3333, 1.0, 0.4335], ["Ga", 0.1667, 0.1667, 0.4335], ["Ga", 0.3333, 0.5, 0.4335], ["Ga", 0.5, 0.8333, 0.4335], ["Ga", 0.5, 0.3333, 0.4335], ["Ga", 0.6667, 0.6667, 0.4335], ["Ga", 0.8333, 1.0, 0.4335], ["Ga", 0.6667, 0.1667, 0.4335], ["Ga", 0.8333, 0.5, 0.4335], ["Ga", 0.0, 0.8333, 0.4335], ["Ga", 1.0, 0.3333, 0.4335], ["N", 0.0, 0.5, 0.4198], ["N", 0.1667, 0.8333, 0.4198], ["N", 0.0, 0.0, 0.4198], ["N", 0.1667, 0.3333, 0.4198], ["N", 0.3333, 0.6667, 0.4198], ["N", 0.3333, 0.1667, 0.4198], ["N", 0.5, 0.5, 0.4198], ["N", 0.6667, 0.8333, 0.4198], ["N", 0.5, 0.0, 0.4198], ["N", 0.6667, 0.3333, 0.4198], ["N", 0.8333, 0.6667, 0.4198], ["N", 0.8333, 0.1667, 0.4198], ["Ga", 0.0, 0.5, 0.378], ["Ga", 0.1667, 0.8333, 0.378], ["Ga", 0.0, 0.0, 0.378], ["Ga", 0.1667, 0.3333, 0.378], ["Ga", 0.3333, 0.6667, 0.378], ["Ga", 0.3333, 0.1667, 0.378], ["Ga", 0.5, 0.5, 0.378], ["Ga", 0.6667, 0.8333, 0.378], ["Ga", 0.5, 0.0, 0.378], ["Ga", 0.6667, 0.3333, 0.378], ["Ga", 0.8333, 0.6667, 0.378], ["Ga", 0.8333, 0.1667, 0.378], ["N", 0.1667, 0.6667, 0.3643], ["N", 0.3333, 1.0, 0.3643], ["N", 0.1667, 0.1667, 0.3643], ["N", 0.3333, 0.5, 0.3643], ["N", 0.5, 0.8333, 0.3643], ["N", 0.5, 0.3333, 0.3643], ["N", 0.6667, 0.6667, 0.3643], ["N", 0.8333, 1.0, 0.3643], ["N", 0.6667, 0.1667, 0.3643], ["N", 0.8333, 0.5, 0.3643], ["N", 0.0, 0.8333, 0.3643], ["N", 1.0, 0.3333, 0.3643], ["H", 0.3333, 1.0, 0.3425], ["H", 0.1667, 0.1667, 0.3425], ["H", 0.3333, 0.5, 0.3425], ["H", 0.5, 0.8333, 0.3425], ["H", 0.6667, 0.6667, 0.3425], ["H", 0.6667, 0.1667, 0.3425], ["H", 0.8333, 0.5, 0.3425], ["H", 0.0, 0.8333, 0.3425], ["H", 1.0, 0.3333, 0.3425], ["Ga", 0.0038, 0.5022, 0.0035], ["Ga", 0.1676, 0.834, 0.9981], ["Ga", 0.9979, 0.0029, 0.998], ["Ga", 0.1689, 0.3379, 0.0001], ["Ga", 0.3381, 0.6694, 0.9999], ["Ga", 0.334, 0.1685, 0.0011], ["Ga", 0.4996, 0.5004, 0.0007], ["Ga", 0.6699, 0.8413, 0.9979], ["Ga", 0.4984, 0.9984, 0.0005], ["Ga", 0.6671, 0.3344, 0.0011], ["Ga", 0.8348, 0.6666, 0.0007], ["Ga", 0.8376, 0.1721, 0.9996], ["N", 0.1728, 0.672, 0.0138], ["N", 0.3313, 0.9994, 0.0133], ["N", 0.165, 0.1682, 0.0127], ["N", 0.3351, 0.5023, 0.0142], ["N", 0.5038, 0.8343, 0.0141], ["N", 0.5013, 0.3361, 0.015], ["N", 0.6684, 0.6714, 0.0119], ["N", 0.8338, 0.0036, 0.0135], ["N", 0.6674, 0.1666, 0.013], ["N", 0.8342, 0.5004, 0.0148], ["N", 0.0018, 0.8373, 0.0125], ["N", 0.0027, 0.3349, 0.0149], ["Ga", 0.1687, 0.6685, 0.0555], ["Ga", 0.3327, 0.9994, 0.0552], ["Ga", 0.1658, 0.1667, 0.0549], ["Ga", 0.3333, 0.5003, 0.0556], ["Ga", 0.501, 0.8332, 0.0554], ["Ga", 0.5001, 0.3338, 0.056], ["Ga", 0.6668, 0.668, 0.0548], ["Ga", 0.8332, 0.0002, 0.055], ["Ga", 0.667, 0.1664, 0.0551], ["Ga", 0.8329, 0.4998, 0.0561], ["Ga", 0.001, 0.8347, 0.0547], ["Ga", 0.0003, 0.3328, 0.056], ["N", 0.0, 0.5, 0.0692], ["N", 0.1667, 0.8333, 0.0692], ["N", 0.0, 0.0, 0.0692], ["N", 0.1667, 0.3333, 0.0692], ["N", 0.3333, 0.6667, 0.0692], ["N", 0.3333, 0.1667, 0.0692], ["N", 0.5, 0.5, 0.0692], ["N", 0.6667, 0.8333, 0.0692], ["N", 0.5, 0.0, 0.0692], ["N", 0.6667, 0.3333, 0.0692], ["N", 0.8333, 0.6667, 0.0692], ["N", 0.8333, 0.1667, 0.0692], ["Ga", 0.0, 0.5, 0.1111], ["Ga", 0.1667, 0.8333, 0.1111], ["Ga", 0.0, 0.0, 0.1111], ["Ga", 0.1667, 0.3333, 0.1111], ["Ga", 0.3333, 0.6667, 0.1111], ["Ga", 0.3333, 0.1667, 0.1111], ["Ga", 0.5, 0.5, 0.1111], ["Ga", 0.6667, 0.8333, 0.1111], ["Ga", 0.5, 0.0, 0.1111], ["Ga", 0.6667, 0.3333, 0.1111], ["Ga", 0.8333, 0.6667, 0.1111], ["Ga", 0.8333, 0.1667, 0.1111], ["N", 0.1667, 0.6667, 0.1248], ["N", 0.3333, 1.0, 0.1248], ["N", 0.1667, 0.1667, 0.1248], ["N", 0.3333, 0.5, 0.1248], ["N", 0.5, 0.8333, 0.1248], ["N", 0.5, 0.3333, 0.1248], ["N", 0.6667, 0.6667, 0.1248], ["N", 0.8333, 1.0, 0.1248], ["N", 0.6667, 0.1667, 0.1248], ["N", 0.8333, 0.5, 0.1248], ["N", 0.0, 0.8333, 0.1248], ["N", 1.0, 0.3333, 0.1248], ["Ga", 0.1667, 0.6667, 0.1667], ["Ga", 0.3333, 1.0, 0.1667], ["Ga", 0.1667, 0.1667, 0.1667], ["Ga", 0.3333, 0.5, 0.1667], ["Ga", 0.5, 0.8333, 0.1667], ["Ga", 0.5, 0.3333, 0.1667], ["Ga", 0.6667, 0.6667, 0.1667], ["Ga", 0.8333, 1.0, 0.1667], ["Ga", 0.6667, 0.1667, 0.1667], ["Ga", 0.8333, 0.5, 0.1667], ["Ga", 0.0, 0.8333, 0.1667], ["Ga", 1.0, 0.3333, 0.1667], ["N", 0.0, 0.5, 0.1804], ["N", 0.1667, 0.8333, 0.1804], ["N", 0.0, 0.0, 0.1804], ["N", 0.1667, 0.3333, 0.1804], ["N", 0.3333, 0.6667, 0.1804], ["N", 0.3333, 0.1667, 0.1804], ["N", 0.5, 0.5, 0.1804], ["N", 0.6667, 0.8333, 0.1804], ["N", 0.5, 0.0, 0.1804], ["N", 0.6667, 0.3333, 0.1804], ["N", 0.8333, 0.6667, 0.1804], ["N", 0.8333, 0.1667, 0.1804], ["Ga", 0.0, 0.5, 0.2222], ["Ga", 0.1667, 0.8333, 0.2222], ["Ga", 0.0, 0.0, 0.2222], ["Ga", 0.1667, 0.3333, 0.2222], ["Ga", 0.3333, 0.6667, 0.2222], ["Ga", 0.3333, 0.1667, 0.2222], ["Ga", 0.5, 0.5, 0.2222], ["Ga", 0.6667, 0.8333, 0.2222], ["Ga", 0.5, 0.0, 0.2222], ["Ga", 0.6667, 0.3333, 0.2222], ["Ga", 0.8333, 0.6667, 0.2222], ["Ga", 0.8333, 0.1667, 0.2222], ["N", 0.1667, 0.6667, 0.2359], ["N", 0.3333, 1.0, 0.2359], ["N", 0.1667, 0.1667, 0.2359], ["N", 0.3333, 0.5, 0.2359], ["N", 0.5, 0.8333, 0.2359], ["N", 0.5, 0.3333, 0.2359], ["N", 0.6667, 0.6667, 0.2359], ["N", 0.8333, 1.0, 0.2359], ["N", 0.6667, 0.1667, 0.2359], ["N", 0.8333, 0.5, 0.2359], ["N", 0.0, 0.8333, 0.2359], ["N", 1.0, 0.3333, 0.2359], ["H", 0.3333, 1.0, 0.2577], ["H", 0.1667, 0.1667, 0.2577], ["H", 0.3333, 0.5, 0.2577], ["H", 0.5, 0.8333, 0.2577], ["H", 0.6667, 0.6667, 0.2577], ["H", 0.6667, 0.1667, 0.2577], ["H", 0.8333, 0.5, 0.2577], ["H", 0.0, 0.8333, 0.2577], ["H", 1.0, 0.3333, 0.2577], ["O", 0.6695, 0.0225, 0.6849], ["O", 0.1674, 0.0185, 0.7992], ["O", 0.6148, 0.7705, 0.6388], ["Ta", 0.81, 0.4996, 0.6658], ["O", 0.7314, 0.2659, 0.778], ["Ta", 0.2978, 0.3008, 0.6636], ["O", 0.6178, 0.0664, 0.8529], ["O", 0.82, 0.3134, 0.8259], ["O", 0.6801, 0.8803, 0.9577], ["O", 0.1472, 0.0608, 0.8919], ["O", 0.3839, 0.4396, 0.7931], ["O", 0.8303, 0.17, 0.638], ["Ta", 0.2231, 0.1683, 0.7266], ["O", 0.5074, 0.4912, 0.8433], ["O", 0.1788, 0.8142, 0.641], ["O", 0.9913, 0.0456, 0.8407], ["Ta", 0.2868, 0.993, 0.8267], ["Ta", 0.4639, 0.6456, 0.6612], ["O", 0.874, 0.9278, 0.902], ["O", 0.9456, 0.5671, 0.6944], ["O", 0.8466, 0.6427, 0.9618], ["O", 0.7644, 0.5082, 0.8551], ["O", 0.4528, 0.1889, 0.9092], ["O", 0.0661, 0.5792, 0.8069], ["O", 0.1033, 0.1518, 0.7567], ["O", 0.3789, 0.683, 0.7815], ["O", 0.8089, 0.7632, 0.8525], ["O", 0.4187, 0.9024, 0.9057], ["Ta", 0.9882, 0.6465, 0.9413], ["O", 0.4774, 0.1239, 0.8109], ["O", 0.6982, 0.3373, 0.6385], ["O", 0.3561, 0.3455, 0.7418], ["O", 0.626, 0.9759, 0.7981], ["O", 0.9355, 0.6712, 0.9039], ["Ta", 0.6884, 0.6068, 0.8299], ["O", 0.6414, 0.3793, 0.7353], ["O", 0.0129, 0.5055, 0.9642], ["O", 0.3733, 0.6726, 0.9607], ["O", 0.6679, 0.5213, 0.6854], ["O", 0.414, 0.8886, 0.7327], ["Ga", 0.1543, 0.6548, 0.6563], ["O", 0.2466, 0.3358, 0.8702], ["O", 0.1278, 0.2882, 0.8118], ["O", 0.2102, 0.4932, 0.7423], ["O", 0.3509, 0.186, 0.9626], ["O", 0.9439, 0.3414, 0.7181], ["Ta", 0.8502, 0.024, 0.9321], ["O", 0.5428, 0.5874, 0.7388], ["Ta", 0.0182, 0.3591, 0.9357], ["O", 0.1494, 0.1824, 0.6908], ["Ta", 0.5472, 0.0833, 0.8879], ["O", 0.702, 0.2696, 0.8916], ["O", 0.1143, 0.8894, 0.8494], ["O", 0.8786, 0.9874, 0.7888], ["O", 0.2006, 0.6078, 0.6898], ["O", 0.4783, 0.4787, 0.9609], ["O", 0.6506, 0.7086, 0.8029], ["Ga", 0.2628, 0.8784, 0.751], ["O", 0.8732, 0.1999, 0.9606], ["O", 0.9895, 0.5079, 0.6409], ["O", 0.2736, 0.8669, 0.7903], ["O", 0.3664, 0.3604, 0.9148], ["Ta", 0.786, 0.4699, 0.8923], ["O", 0.9687, 0.2024, 0.9128], ["O", 0.2877, 0.5636, 0.8333], ["O", 0.3904, 0.0747, 0.8652], ["O", 0.4616, 0.4823, 0.639], ["O", 0.1276, 0.7053, 0.7415], ["Ta", 0.6504, 0.1381, 0.8133], ["O", 0.5098, 0.7567, 0.6936], ["Ta", 0.7688, 0.3024, 0.7334], ["O", 0.4053, 0.2586, 0.6971], ["O", 0.6662, 0.8589, 0.7457], ["Ta", 0.3019, 0.4, 0.8331], ["Ta", 0.9766, 0.9211, 0.867], ["O", 0.4749, 0.9574, 0.9625], ["Ta", 0.3127, 0.2046, 0.8813], ["O", 0.1732, 0.3228, 0.6399], ["Ga", 0.6943, 0.8677, 0.7839], ["Ta", 0.5338, 0.437, 0.7152], ["Ta", 0.5818, 0.9183, 0.72], ["Ta", 0.263, 0.6973, 0.8108], ["O", 0.6764, 0.1111, 0.7348], ["O", 0.6453, 0.3336, 0.9623], ["O", 0.4805, 0.679, 0.9146], ["Ta", 0.6845, 0.1563, 0.6594], ["O", 0.3039, 0.197, 0.839], ["O", 0.5233, 0.0444, 0.6384], ["O", 0.8313, 0.6376, 0.6396], ["O", 0.9161, 0.4734, 0.7563], ["O", 0.3294, 0.1862, 0.6394], ["O", 0.1874, 0.486, 0.9148], ["Ta", 0.3527, 0.515, 0.9328], ["Ta", 0.497, 0.3214, 0.9409], ["O", 0.9657, 0.0072, 0.9594], ["O", 0.7269, 0.301, 0.6893], ["Ta", 0.3785, 0.5295, 0.7607], ["O", 0.3193, 0.835, 0.8388], ["O", 0.1753, 0.3761, 0.961], ["Ta", 0.873, 0.4515, 0.7966], ["O", 0.1399, 0.7979, 0.9586], ["O", 0.2439, 0.0177, 0.7346], ["O", 0.9304, 0.4552, 0.917], ["O", 0.7689, 0.5398, 0.8007], ["Ta", 0.0598, 0.1051, 0.7975], ["O", 0.6469, 0.4686, 0.913], ["Ta", 0.5048, 0.8537, 0.9349], ["O", 0.3951, 0.4793, 0.6873], ["O", 0.6698, 0.0148, 0.9152], ["O", 0.3199, 0.6509, 0.639], ["Ta", 0.0843, 0.5419, 0.7222]]}, "definitions": "The barrier for holes is the channel's valence edge less the insulator's, and that for electrons is the insulator's conduction edge less the channel's. By our own rule, the glass's valence edge passes over one filled level for every 20 anions, which in oxides usually puts it 0.2 to 0.7 eV under the highest, and with nitrogen can put it further. Its conduction edge passes over up to as many empty levels that are spread over fewer than ten atoms.", "run_times": ["r²SCAN and HSE06 on the channel's crystal (4 atoms): 11 s on 16 vCPUs (Intel Xeon).", "melt, quench and vibrations of the glass with PET-MAD, 6 runs (102 atoms): 1,835 to 2,426 s each on 4 vCPUs (AMD EPYC).", "r²SCAN relaxation of the glass in the DFT code, 6 runs (102 atoms): 229 to 603 s each on 16 vCPUs (AMD EPYC).", "levels of the glass in the DFT code, once with HSE06 and twice with dielectric-dependent PBE0, 6 runs (102 atoms): 253 to 460 s each on 16 vCPUs (AMD EPYC, Intel Xeon).", "melt and quench of the insulator on the channel with PET-MAD, 10 runs (279 atoms): 1,104 to 1,583 s each on 16 vCPUs (AMD EPYC).", "r²SCAN relaxation of the stack in the DFT code, 10 runs (369 atoms): 309 to 1,101 s each on 16 vCPUs (AMD EPYC, Intel Xeon)."]}